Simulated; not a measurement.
{"material": "amorphous Ni₅₀B₄₀Ta₁₀", "nominal_atomic_percent": {"B": 40.0, "Ni": 50.0, "Ta": 10.0}, "how_its_cells_were_made": "The learned potential PET-MAD-S 1.6 cooled 6 melts of about 100 atoms (starting temperature 3000 to 3700 K) at 81 to 100 K/ps, with its pressure corrected to DFT's, to 45% of their starting temperature, and then to 300 K in a few ps. VASP, in r²SCAN at one k-point, without spin, then relaxed each glass's atoms and volume at 0 K. So fast a quench leaves more disorder than a real glass has, and the composition may really crystallise or unmix.", "cell": "Number 1 of 6. One cell's values scatter about the glass's.", "atoms_in_the_cell": {"B": 40, "Ni": 50, "Ta": 10}, "structure": {"method": "A learned potential's quench, relaxed in r²SCAN by VASP.", "cubic_cell_side_angstrom": 9.804, "positions_angstrom": {"B": [[0.76, 4.27, 0.5], [7.23, 2.89, 6.96], [0.25, 3.53, 4.26], [2.18, 4.77, 1.48], [5.38, 3.62, 3.85], [0.26, 1.88, 1.33], [3.04, 2.42, 6.36], [6.41, 8.37, 5.65], [3.51, 8.66, 6.82], [3.13, 6.36, 4.6], [6.26, 4.39, 7.04], [8.19, 8.98, 0.53], [3.21, 8.15, 8.58], [9.74, 2.06, 5.41], [7.86, 9.09, 8.61], [9.01, 6.1, 6.03], [3.36, 0.31, 4.21], [7.72, 9.71, 2.05], [7.59, 7.51, 9.52], [6.38, 7.52, 4.11], [4.06, 6.64, 9.24], [9.8, 7.82, 6.54], [4.22, 8.42, 0.25], [3.87, 6.88, 1.27], [8.33, 5.13, 2.14], [6.34, 2.02, 4.21], [3.19, 3.76, 7.42], [5.56, 6.01, 6.91], [5.13, 0.96, 8.59], [4.24, 2.6, 1.28], [9.76, 4.29, 8.73], [5.04, 0.7, 3.79], [7.27, 9.28, 6.78], [1.8, 0.81, 1.4], [2.29, 2.44, 8.21], [0.96, 7.66, 1.47], [8.8, 9.23, 3.43], [6.89, 2.94, 1.08], [5.92, 1.75, 0.15], [5.37, 3.73, 1.99]], "Ni": [[6.69, 4.96, 1.03], [9.17, 9.67, 7.07], [8.13, 1.28, 0.59], [2.12, 9.14, 2.78], [9.07, 2.44, 7.53], [2.1, 6.54, 0.19], [8.72, 5.77, 9.77], [7.16, 3.67, 3.02], [4.33, 2.15, 4.77], [4.6, 4.86, 8.25], [3.48, 3.79, 2.8], [1.29, 1.4, 6.75], [8.82, 3.55, 1.0], [0.03, 9.58, 1.65], [8.26, 3.52, 5.27], [8.34, 7.97, 5.06], [7.51, 1.28, 5.73], [4.2, 2.7, 9.06], [6.69, 3.35, 8.91], [3.43, 0.64, 7.77], [1.84, 4.84, 4.16], [2.83, 8.32, 4.99], [3.16, 1.47, 2.65], [6.94, 5.79, 5.4], [4.83, 9.76, 5.75], [4.07, 4.89, 0.75], [8.08, 7.39, 7.46], [6.6, 5.92, 8.6], [6.81, 9.54, 3.86], [1.06, 6.71, 5.38], [0.41, 5.72, 1.87], [4.88, 7.14, 5.46], [2.06, 4.46, 8.86], [2.55, 6.67, 2.7], [9.74, 8.05, 9.43], [5.74, 7.1, 0.63], [1.02, 3.31, 2.47], [5.28, 2.43, 6.95], [2.22, 2.56, 0.55], [1.57, 8.7, 7.42], [6.2, 9.49, 0.28], [0.46, 6.21, 7.79], [4.0, 0.66, 0.56], [1.92, 2.32, 4.57], [2.14, 8.91, 0.33], [7.01, 1.02, 8.1], [8.29, 4.75, 7.38], [0.28, 7.65, 3.32], [6.07, 1.37, 2.15], [9.12, 5.41, 4.05]], "Ta": [[7.76, 7.39, 2.22], [5.49, 8.26, 7.94], [4.61, 8.64, 2.61], [8.73, 1.73, 3.32], [0.61, 0.84, 9.05], [0.72, 9.67, 4.85], [0.97, 4.05, 6.47], [4.22, 4.51, 5.55], [5.2, 5.82, 3.09], [2.94, 6.39, 7.13]]}}, "density": {"method": "The volume that VASP's r²SCAN gave after the learned potential's quench.", "known_error": "Against 31 measured amorphous metals it was 3% high on average, and its root-mean-square error in a change was 9%.", "g_per_cm3": 9.12}, "resistivity": {"method": "Calculated by the Kubo–Greenwood formula, in r²SCAN without spin, by our plane-wave PAW DFT code, at 500 eV on a shifted 3×3×3 mesh. The formula's delta function is broadened to a half-width of 0.1 eV at 1/e of its height. The conductivity is averaged over the axes. The structure is VASP's relaxed one, with no thermal motion, so the temperature enters only by the Fermi function. Spin–orbit coupling, localisation beyond the cell, and a real sample's impurities, voids and surfaces are left out.", "known_error": "It narrowly missed our bar on 93 measured amorphous metals with under 40% of Mn, Fe and Co. It was about 10% low on average, and the root-mean-square error of the logarithm was 26% (32% among films), against 53% for one constant. By a split made afterwards, the 71 that are based on transition metals give 21% against 28%, with 83% of clearly different pairs in the right order, where our bar is 85%. All ten that measure over 300 µΩ cm came out at 0.4 to 0.7 of that. Only one of the 93 held nitrogen, and none was a boride or phosphide of an early transition metal.", "at_300_k_microohm_cm": 178.0, "at_other_broadenings_microohm_cm": {"0.05 eV": 192.0, "0.2 eV": 179.0, "0.4 eV": 179.0}, "notes_on_the_results": {"cautions": ["Among the checked alloys that were calculated at 100 to 200 µΩ cm, one constant did as well as this method (22%), so a small difference from another such alloy may not be real."]}}, "density_of_states": {"method": "Our sums over the same levels, in r²SCAN without spin, by our plane-wave PAW DFT code, each broadened by exp(−x²/s²) with s = 0.15 eV, and counting both spins.", "known_error": "It wasn't checked against measurements. A measured Sommerfeld coefficient is larger than the bare one, by the electrons' coupling to vibrations and spins.", "at_the_fermi_level_per_ev_and_atom": 0.44}, "run_times": ["r²SCAN ground state and Kubo–Greenwood sums in our DFT code (100 atoms): 130 s on 16 vCPUs (AMD EPYC)."]}